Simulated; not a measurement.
{"formula": "AlTi3N4", "space_group": "Pm-3m", "property": "dilute substitutional solute", "of": {"solute": "Bi"}, "method": {"name": "r²SCAN supercell, relaxed in a fixed cell and corrected for its strain", "program": "dft", "known_error": "In pure non-magnetic metals, plain r²SCAN missed 22 measured heats of solution by 0.13 eV on average and up to 0.5, 32 changes of volume by 0.6 Å³ and up to 3.8, with transition metals' the worst, and 18 bindings with a vacancy by 0.07 eV and up to 0.2, and all three heats at saturation were 0.3 to 0.7 eV too high; no compound was checked."}, "notes": ["One atom of Bi took the place of one of Al or Ti or N in a supercell of 72 atoms that repeats every 9.4 Å, and the atoms were relaxed in the fixed cell. Each of four unlike sites was calculated.", "No site between the atoms was calculated. Each relaxation kept its starting symmetry, so a lower form with less would have been missed. Zero-point motion and the entropy of vibrations are left out.", "Only the kinds of vacancy beside the solute were calculated, and the host's commonest may be another.", "An element's sites are numbered in the order in which the structure lists them."], "caution": "Some of these results are doubtful; see the notes after them.", "structure": {"cell": {"a": 4.201}, "sites": [["Al", "1a", 0, 0, 0], ["Ti", "3c", 0, 0.5, 0.5], ["N", "1b", 0.5, 0.5, 0.5], ["N", "3d", 0.5, 0, 0]], "relaxed_in": "r²SCAN", "starting_structure": "an ordered model of a disordered alloy, made by putting other elements into a structure from the Materials Project or the Crystallography Open Database and relaxing it with the learned potential PET-OMat"}, "values": {"replaces": "Al", "heat_of_solution_from_its_element_eV": 3.17, "chemical_potential_of_the_replaced_atom_for_that_heat_from_its_element_eV": -2.23, "heat_of_solution_at_saturation_eV": 3.17, "change_of_volume_Å3_per_solute_atom": 15.9, "strongest_binding_with_a_neighbouring_vacancy_that_is_not_rare_at_that_chemical_potential_eV": -2.32, "that_vacancy_is_of": "Al"}, "ground_state": {"method": "r²SCAN", "program": "dft", "energy_above_hull_meV_per_atom": 169, "magnetic_order": "none"}, "notes_on_the_results": {"notes": ["Its heat of solution on Al is 3.17 eV, counted from rhombohedral Bi (space group R-3m). That is for the growth of the host that favours the solute most, with a chemical potential, counted from the element at 0 K, of −2.23 eV for Al, in equilibrium with N₂ gas at 1000 K and 1 bar and solid TiN from the Materials Project. It would be 7.22 eV on Ti, 10.33 eV on N1 and 10.48 eV on N2, in the growth that favours each. So those differences aren't site preferences. In a growth in which the host is poorest in Al, the Bi prefers the site of Al to that of Ti by 4.05 eV. In a growth in which the host is poorest in Ti, the Bi prefers the site of Al to that of Ti by 4.05 eV. In a growth in which the host is poorest in N, the Bi prefers the site of Al to that of Ti by 4.05 eV. None of the compounds of Bi that were calculated would form first in that growth, so the heat at saturation is the same. The higher that is, the less dissolves. The host lies 169 meV per atom above its competing phases, which set the chemical potentials. Its own atoms' are on average that much higher, and one element's may be several times that, which would shift the heats.", "Relaxing moves the nearest atoms: 6 N by 0.46 Å outwards on average. By the cell's stress and the host's bulk modulus, each atom of Bi would swell the crystal by 15.9 Å³, or 172% of a mean atom's volume. For the fixed cell's strain, 0.22 eV has been taken off its energy there. For so large a misfit, larger cells changed the heats by up to 0.2 eV in our tests. No moment was put on the solute.", "Its binding energy with a vacancy of Al at 4.20 Å is −2.32 eV, so they repel. There the Bi, which is on Al, moves 0.07 Å away from the empty site. With other neighbours it is 1.06 eV for N2 at 2.10 Å. Each is counted from the solute and the vacancy in cells of their own, with every cell corrected for its strain. A lone vacancy takes −3.48 eV on Al and 2.05 eV on N2, in the growth for which the heat of solution is given. A kind that takes over 0.3 eV more than the cheapest is rare, and its binding doesn't count."]}, "run_times": {"this_property": ["Choice of a supercell: 2 s on 16 vCPUs (AMD EPYC).", "r²SCAN single point (8 atoms, 1,944 k-points): 44 s on 4 vCPUs (AMD EPYC).", "r²SCAN single point, 18 runs: from 16 s (8 atoms, 1,944 k-points) to 4.3 min (71 atoms, 6×6×6 k-mesh) on 16 vCPUs (AMD EPYC), summing to 27 min.", "r²SCAN relaxation in a fixed cell, 16 runs (3×3×3 k-mesh): from 23 s (71 atoms, 7 steps) to 1.8 min (71 atoms, 10 steps) on 16 vCPUs (AMD EPYC), summing to 12 min.", "Together these used 11 vCPU-hours.", "Its runs, timed or not, include those on the perfect crystal, but not any shared ones behind its elements' energies and its competing phases."]}}